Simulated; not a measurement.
{"formula": "Sn3GeO8", "space_group": "Immm", "property": "point defect", "of": {"defect": "interstitial Sn"}, "method": {"name": "DD-RSH-CAM supercell at one k-point, with the atoms relaxed from where r²SCAN left them after a search in PBEsol, and corrected for its size, with r²SCAN's changes of energy in a larger supercell of 252 atoms", "program": "VASP 6.6.1, with our DFT code for the band gap and the permittivities, and pydefect 0.10.1 for the correction", "known_error": "This sort of defect wasn't checked systematically, but donors' levels deeper than 0.1 eV were 0.4 eV from measured ones on average, and anion vacancies' 0.2 eV; those tests had no larger supercell and no relaxation in the hybrid."}, "notes": ["Charges from +4 to 0 were calculated, in a supercell of 96 atoms whose images lie 11.2 Å apart. There, at one mean-value k-point, away from Γ, VASP relaxed 34 defect structures with PBEsol, and then, with r²SCAN, the best at each charge that the defect held. A relaxation stops, often at its first step in the second functional, once it is predicted to gain under 4 meV more in the first or 8 meV in the second, and that gain is counted. One that runs out of steps may have up to 50 meV left. The size correction (after Kumagai and Oba) uses a static permittivity of 10.2 to 13.8 by axis.", "Each charge's spin was chosen in PBEsol, at a k-point that splits degenerate levels, so a higher one may be the true one. Only its likeliest places were calculated, so a lower one may have been missed. Only the nearest neighbours are listed, so longer bonds may be left out.", "The remaining notes are on the crystal's structure and ground state.", "The gap of an oxide of Zn, Cd, In or tetravalent Sn in r²SCAN is often half the real one."], "caution": "Some of these results are doubtful; see the notes after them.", "values": {"host_band_gap_eV": 4.2, "stable_charges": [4, 2, 1, 0], "further_charges_may_be_stable": true, "transition_levels": [{"charges": "+4/+2", "above_valence_band_eV": 2.73, "below_conduction_band_eV": 1.47}, {"charges": "+2/+1", "above_valence_band_eV": 4.12, "below_conduction_band_eV": 0.08, "kind": "shallow donor"}, {"charges": "+1/0", "above_valence_band_eV": 4.18, "below_conduction_band_eV": 0.02, "kind": "shallow donor"}]}, "structure": {"cell": {"a": 6.239, "b": 6.609, "c": 6.627}, "sites": [["Sn", "2a", 0, 0, 0], ["Sn", "4f", 0.2494, 0.5, 0], ["Ge", "2b", 0, 0.5, 0.5], ["O", "4g", 0, 0.3028, 0], ["O", "4h", 0, 0.2028, 0.5], ["O", "8m", 0.2675, 0, 0.1874]], "relaxed_in": "r²SCAN", "starting_structure": "an ordered model of a disordered alloy, made by putting other elements into a structure from the Materials Project or the Crystallography Open Database and relaxing it with the learned potential PET-OMat"}, "ground_state": {"method": "r²SCAN", "program": "our DFT code", "energy_above_hull_meV_per_atom": 35, "magnetic_order": "none"}, "notes_on_the_results": {"notes": ["VASP then relaxed the perfect cell and five of the defect's structures in DD-RSH-CAM, on the same lattice. The perfect cell's atoms moved by up to 0.01 Å, which gained 0.06 eV, and the defect's structures were given the same moves beforehand. The valence-band top is the perfect cell's highest level, moved by r²SCAN's step from its k-point to the true top. The gap of 4.20 eV is DD-RSH-CAM's by our DFT code on r²SCAN's structure, plus the 0.04 eV by which relaxing widened it at the cell's k-point. These values leave out spin–orbit coupling, which hardly changes the ground state's gap. DD-RSH-CAM's share of exact exchange falls from 100% at short range to 24% at long range, which is the inverse of the crystal's electronic permittivity, and is half way between at 0.3 Å.", "With r²SCAN, VASP also relaxed the states that are stable or nearly so in a larger supercell, of 252 atoms whose images lie 14.6 Å apart, and corrected them likewise. That changed their energies by −0.15 eV at +4, −0.26 eV at +3 and −0.31 eV at +2. DD-RSH-CAM wasn't run in that cell, and its energies at those charges are given the same changes.", "As the Fermi level rises through the gap, the defect's charge goes from +4 to +2, then +1, then 0. (+4/+2) lies 2.73 eV above the valence-band top and 1.47 eV below the conduction-band bottom. It takes more than one electron at once, but there the charge +3 lies 0.05 eV higher, so near that a negative U isn't shown. (+2/+1) is shallow: no deeper state of its electron was found, and a hydrogen-like model with a calculated band mass of 0.23 free-electron masses binds it by roughly 0.081 eV. (+1/0) is shallow: no deeper state of its electron was found, and a hydrogen-like model with a calculated band mass of 0.23 free-electron masses binds it by roughly 0.02 eV. No negative state was found to be stable in the gap.", "Counting from the valence-band top, the study from r²SCAN's energies, in HSE06's gap of 2.9 eV, has (+4/+2) at 1.85 eV; (+2/+1) shallow, about 0.081 eV from the conduction-band bottom by a hydrogen-like model; (+1/0) shallow, about 0.02 eV from the conduction-band bottom by a hydrogen-like model. That puts (+4/+2) 1.03 eV below HSE06's conduction-band bottom.", "At a charge of +2, it has 4 O at 1.96 to 2.11 Å, and one Ge atom has moved 1.3 Å away from it. At a charge of +4, it has 6 O at 1.95 to 2.07 Å.", "In DD-RSH-CAM some of the charge is in a band at a charge of +1, so that state is left out.", "The defect's own relaxation in DD-RSH-CAM gained 0.26 eV at +4, 0.14 eV at +3 and 0.10 eV at +2.", "The following capture's numbers are only for information, and aren't settled, since one of its two states isn't counted as stable. At a charge of +2 the defect can capture a hole from the valence-band top, which frees 2.69 eV. The atoms then move, by 2.0 amu^½ Å in mass-weighted distance, and give 1.27 eV to phonons, so the emission peaks at 1.42 eV. Of that relaxation, 0.32 eV is the correction for the cell's size, mostly for the ions' polarisation beyond it. The motion and its forces are only those within the cell. By the forces that set off that motion, the phonons' mean energy is 67 meV, and so the Huang–Rhys factor is 19. That makes the band 0.69 eV wide at half its height in the cold, and 0.74 eV at 300 K. The two states' parabolas cross 0.40 eV up, which is the classical barrier to capture without light. Any error in DD-RSH-CAM's gap passes into these energies. This capture is at the level (+3/+2), 2.69 eV above the valence-band top and 1.52 eV below the conduction-band bottom. That isn't among the levels above, since the state at a charge of +3 misses being stable by 0.05 eV where it comes nearest. In that state, with one unpaired electron and 57% of the atoms' spin on one Sn, one Ge and two O, it has 4 O at 1.93 to 2.08 Å, and one Ge atom has moved 1.4 Å away from it.", "At a charge of +4 at least one starting structure didn't settle, or rearranged the whole cell, and is left out. No run was made at a negative charge, since the search stops where PBEsol shows no level of the defect's own for more electrons, so such a state isn't ruled out.", "These further numbers aren't settled. A state at a charge of +1 isn't counted, since some of the charge is in a band. If it is counted, then by DD-RSH-CAM's own states, at +4, +3, +2 and +1, (+2/+1) lies 0.82 eV inside the conduction band. The energy of so spread an electron depends on the cell. At its one k-point, the perfect crystal's lowest empty level lies 1.08 eV above the conduction-band bottom, and the electron gains up to 0.41 eV by exchange with itself.", "A shallow level's depth isn't the hybrid's own, since the model takes its mass and permittivity from the study in r²SCAN. In our tests on nine oxides of Zn, Cd or main-group metals, DD-RSH-CAM's gap was always wider than the measured one, by 0.7 eV on average. So this gap may be too wide, and levels may lie nearer one edge or both than is given."]}, "run_times": {"this_property": ["Our DFT code, r²SCAN DFPT permittivity and Born charges with their ground state (12 atoms, 108 k-points, further k-points of its own for the field's response): 31 s on 16 vCPUs (AMD EPYC).", "Our DFT code, RPA@r²SCAN dielectric matrix at one q-point with its ground state (12 atoms, 4 k-points, 1,226 empty bands, 150 eV screening cutoff): 13 s on 16 vCPUs (AMD EPYC).", "Our DFT code, DD-RSH-CAM single point (12 atoms, 4×4×4 k-mesh): 23 s on 16 vCPUs (AMD EPYC).", "Our DFT code, r²SCAN single point (12 atoms, 4×4×4 k-mesh): 4 s on 4 vCPUs (AMD EPYC).", "Our DFT code, HSE06 single point (12 atoms, 4×4×4 k-mesh): 16 s on 16 vCPUs (AMD EPYC).", "Our DFT code, r²SCAN single point with band energies (12 atoms, 5×5×5 k-mesh, bands at 4 k-points): 7 s on 4 vCPUs (AMD EPYC).", "Our DFT code, r²SCAN DFPT Γ-point phonons, permittivity and Born charges with their ground state (12 atoms, 108 k-points, further k-points of its own for the field's response): 29 s on 16 vCPUs (AMD EPYC).", "pydefect, finite-size charge corrections, 44 runs: 2 to 3 s each on 4 vCPUs, summing to 93 s.", "Its runs, timed or not, include those on the perfect crystal, and the semilocal search for the defect's structures."]}}